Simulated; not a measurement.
{"material": "amorphous Si₁₅Ge₅Se₈₀", "family": "infrared chalcogenide glasses", "design": {"base": "Se", "second": "Ge", "second_percent": 5, "third": "Si", "third_percent": 15, "fourth": null, "fourth_percent": 0}, "nominal_atomic_percent": {"Ge": 5.0, "Se": 80.0, "Si": 15.0}, "method": "One cell of this glass, which learned potentials quenched from the melt and DFT then relaxed. One cell's values scatter about the glass's. The melts were cooled under a load, which was chosen to bring six trial glasses near their measured densities. So fast a quench leaves more disorder than a real glass has, and the composition may really crystallise or unmix. VASP then calculated the cells in r²SCAN+rVV10 at one k-point, without spin. A cell counts as relaxed if no force is over 0.15 eV/Å. A learned potential proposes how the ions follow a strain or a field, and directions in which it slides are pinned. That can leave one cell's modulus a fifth too high. The moduli are Voigt's averages, an upper bound. Neighbours are counted within 0.4 Å of the sum of their covalent radii but not across four-membered rings, and their means are over the atoms. The mean bond length averages each kind of bond's median. The formation energy is from the elements' crystals and molecules, whose runs had their own cutoff and k-meshes, with no correction. The electrons' responses are plain r²SCAN's. The spectrum is of independent electrons on a finer mesh, with the empty bands raised by HSE06's shift. Tauc's line is fitted where α is 100,000 to 400,000 per cm. The index is at 1550 nm, from that spectrum alone. The index leaves out the defects' absorption, below the Tauc gap or under 0.25 eV in r²SCAN. A nearly gapless cell's index can be a fifth from the others'.", "check_against_measurements": {"summary": "Against measurements on chalcogenide films and glasses, this method's mean error, and its root-mean-square error in a change, were: density 3% low and 4% (32 cases, and 1 with no value); Young's modulus 14% low and 20% (32 cases); index 7% high and 11% (18 cases); dielectric constant κ 4% high and 24% (8 cases, and 2 with no value); Tauc gap 22% low and 29% (27 cases). Over amorphous materials of all sorts, they were 1% high and 2% for 50 bond lengths, and 1% high and 13% for 53 coordination numbers. Between like materials the Tauc gap did no better than predicting no change. There were too few cases to judge dielectric constant κ. No formation energy or thermal conductivity was compared.", "properties": {"density": {"bar": "met", "least_change_taken_as_resolved": "10%"}, "Young's modulus": {"bar": "missed, with an error in a change of 20%, against a bar of 13% and 44% for predicting no change", "least_change_taken_as_resolved": "22%"}, "refractive index": {"bar": "missed, with an error in a change of 11%, against a bar of 3.5% and 22% for predicting no change", "least_change_taken_as_resolved": "13%"}, "mean bond length": {"bar": "missed, with an error in a change of 2.7% among films, against a bar of 2% and 22% for predicting no change", "least_change_taken_as_resolved": "4%"}, "mean coordination number": {"bar": "missed, with an error in a change of 13% (15% among films), against a bar of 10% and 69% for predicting no change", "least_change_taken_as_resolved": "17%"}}, "failed": {"Tauc gap, between like materials": "an error in a change of 29%, against a bar of 9% and 24% for predicting no change"}}, "atoms_in_the_cell": {"Ge": 5, "Se": 80, "Si": 15}, "density_g_per_cm3": 3.811, "youngs_modulus_gpa": 13.285, "mean_coordination": 2.4, "mean_bond_length_angstrom": 2.326, "formation_energy_ev_per_atom": -0.193, "bulk_modulus_gpa": 10.516, "shear_modulus_gpa": 5.151, "failures": [], "structure_from_the_learned_potential": {"cubic_cell_side_angstrom": 14.521, "positions_angstrom": {"Ge": [[6.881, 9.546, 3.368], [4.123, 6.498, 7.459], [10.543, 6.593, 11.168], [5.834, 12.143, 5.385], [12.563, 7.754, 8.511]], "Se": [[1.795, 7.361, 12.453], [7.513, 7.229, 0.804], [13.255, 4.71, 6.481], [9.598, 3.61, 9.301], [6.829, 12.901, 3.347], [1.34, 7.617, 1.614], [12.836, 13.155, 14.099], [14.344, 1.433, 1.701], [10.025, 2.528, 3.702], [8.515, 1.579, 9.563], [12.883, 10.736, 3.144], [10.282, 7.216, 8.904], [13.234, 4.971, 1.602], [9.737, 3.579, 5.742], [6.184, 0.758, 12.235], [1.634, 12.781, 1.222], [11.14, 8.465, 0.342], [6.623, 13.231, 7.352], [6.924, 5.816, 9.387], [2.724, 8.025, 6.324], [8.644, 7.448, 12.358], [7.652, 1.736, 0.843], [5.282, 4.432, 1.469], [13.463, 8.805, 10.423], [10.219, 9.608, 6.434], [12.753, 7.16, 11.941], [6.22, 7.369, 2.819], [6.252, 1.928, 10.216], [2.031, 3.824, 14.397], [10.699, 10.509, 11.656], [5.627, 13.064, 11.714], [13.104, 13.14, 3.332], [8.959, 12.943, 7.074], [11.113, 2.321, 0.118], [5.122, 8.837, 10.939], [5.094, 5.912, 12.808], [0.457, 1.09, 8.947], [14.113, 5.969, 8.252], [1.735, 0.869, 12.998], [14.409, 10.147, 13.757], [3.659, 1.047, 1.83], [5.044, 1.318, 4.93], [3.823, 9.611, 14.25], [1.407, 0.935, 5.28], [11.599, 7.322, 4.414], [3.684, 10.842, 8.602], [9.63, 0.196, 4.199], [2.04, 9.206, 8.204], [11.532, 1.44, 7.943], [10.966, 13.722, 2.571], [3.698, 14.275, 8.168], [6.524, 9.881, 5.67], [7.473, 12.106, 10.585], [9.423, 10.932, 8.178], [12.495, 4.097, 14.055], [8.922, 3.009, 13.903], [13.586, 6.13, 4.627], [9.201, 9.825, 2.994], [6.326, 7.395, 7.729], [10.05, 6.105, 3.056], [10.656, 4.227, 11.358], [3.349, 3.099, 7.772], [1.939, 4.102, 3.35], [3.48, 12.208, 5.013], [12.572, 1.52, 11.622], [0.178, 9.89, 4.288], [5.658, 11.224, 2.195], [7.025, 3.214, 2.541], [12.49, 14.437, 6.354], [1.641, 13.16, 12.096], [12.432, 12.903, 10.124], [4.233, 4.547, 6.113], [6.778, 1.784, 6.487], [2.0, 9.519, 2.864], [9.745, 14.022, 12.759], [0.566, 12.281, 7.201], [7.413, 4.02, 5.974], [3.276, 5.888, 9.589], [8.123, 10.743, 14.035], [12.528, 9.508, 6.873]], "Si": [[9.006, 11.912, 12.281], [3.338, 3.299, 1.71], [9.688, 9.269, 13.28], [0.533, 3.598, 1.621], [9.481, 7.916, 1.804], [1.709, 0.48, 0.752], [0.447, 12.342, 13.838], [2.829, 12.401, 7.185], [12.853, 0.584, 9.593], [3.343, 1.241, 6.457], [0.18, 14.52, 6.966], [11.957, 13.899, 12.128], [1.675, 8.791, 14.213], [3.994, 7.95, 12.696], [5.188, 6.581, 10.629]]}}, "structure_relaxed_by_dft": {"cubic_cell_side_angstrom": 14.572, "positions_angstrom": {"Ge": [[6.951, 9.589, 3.414], [4.082, 6.496, 7.479], [10.54, 6.622, 11.18], [5.9, 12.201, 5.44], [12.51, 7.773, 8.489]], "Se": [[1.787, 7.456, 12.48], [7.489, 7.275, 0.842], [13.392, 4.73, 6.38], [9.545, 3.674, 9.301], [6.904, 12.959, 3.403], [1.326, 7.67, 1.586], [12.886, 13.267, 14.179], [14.37, 1.465, 1.777], [10.075, 2.556, 3.672], [8.549, 1.612, 9.583], [12.914, 10.795, 3.219], [10.235, 7.264, 8.918], [13.207, 4.999, 1.591], [9.864, 3.553, 5.766], [6.295, 0.712, 12.332], [1.625, 12.88, 1.3], [11.162, 8.369, 0.338], [6.647, 13.267, 7.454], [6.88, 5.791, 9.391], [2.745, 8.052, 6.289], [8.645, 7.496, 12.373], [7.672, 1.834, 0.86], [5.248, 4.51, 1.513], [13.473, 8.793, 10.401], [10.24, 9.751, 6.447], [12.757, 7.179, 11.95], [6.241, 7.415, 2.88], [6.276, 1.872, 10.304], [1.975, 3.835, 14.495], [10.804, 10.496, 11.745], [5.728, 13.054, 11.851], [13.179, 13.208, 3.316], [8.998, 13.083, 7.189], [11.14, 2.322, 0.043], [5.128, 8.841, 10.959], [5.053, 5.912, 12.837], [0.5, 1.063, 8.931], [14.122, 6.047, 8.174], [1.743, 0.958, 13.151], [14.499, 10.264, 13.829], [3.675, 1.117, 1.904], [5.137, 1.305, 4.97], [3.865, 9.635, 14.302], [1.503, 0.971, 5.286], [11.518, 7.286, 4.552], [3.653, 10.849, 8.62], [9.683, 0.254, 4.219], [2.016, 9.23, 8.167], [11.604, 1.334, 7.985], [11.024, 13.803, 2.595], [3.718, 14.289, 8.198], [6.632, 9.942, 5.732], [7.511, 12.059, 10.662], [9.532, 11.071, 8.252], [12.552, 4.091, 14.064], [8.965, 3.064, 13.938], [13.601, 6.216, 4.574], [9.267, 9.838, 2.98], [6.279, 7.415, 7.768], [10.015, 6.092, 3.126], [10.676, 4.25, 11.339], [3.443, 3.078, 7.844], [1.896, 4.18, 3.392], [3.539, 12.202, 5.025], [12.632, 1.503, 11.605], [0.15, 9.879, 4.319], [5.734, 11.28, 2.242], [7.015, 3.308, 2.563], [12.587, 14.543, 6.266], [1.681, 13.293, 12.237], [12.628, 12.874, 10.212], [4.267, 4.522, 6.16], [6.865, 1.772, 6.544], [1.981, 9.536, 2.888], [9.812, 14.058, 12.69], [0.582, 12.337, 7.127], [7.552, 4.002, 6.024], [3.209, 5.936, 9.608], [8.217, 10.793, 14.118], [12.544, 9.531, 6.863]], "Si": [[9.099, 11.911, 12.325], [3.308, 3.366, 1.764], [9.732, 9.263, 13.348], [0.473, 3.645, 1.675], [9.491, 7.889, 1.826], [1.708, 0.538, 0.853], [0.456, 12.464, 13.943], [2.852, 12.428, 7.178], [12.97, 0.502, 9.607], [3.43, 1.238, 6.5], [0.227, 0.015, 6.928], [12.054, 13.93, 12.163], [1.694, 8.873, 14.254], [4.0, 7.982, 12.729], [5.157, 6.577, 10.651]]}}, "run_times": ["melt and quench on a learned NEP in LAMMPS, and an anneal on PET-MAD-S 1.6, 6 runs (100 atoms): 712 to 1,035 s each on 4 vCPUs (AMD EPYC, Intel Xeon).", "r²SCAN+rVV10 relaxation in VASP, 6 runs (100 atoms): 445 to 2,605 s each on 16 vCPUs (AMD EPYC).", "r²SCAN response to a field in VASP, 4 runs (100 atoms): 1,005 to 1,466 s each on 16 vCPUs (AMD EPYC, Intel Xeon).", "r²SCAN+rVV10 force constants in VASP, 4 runs (100 atoms): 474 to 816 s each on 16 vCPUs (AMD EPYC, Intel Xeon).", "r²SCAN+rVV10 elastic constants in VASP, 6 runs (100 atoms): 719 to 2,366 s each on 16 vCPUs (AMD EPYC, Intel Xeon).", "HSE06 levels in VASP, 4 runs (100 atoms): 200 to 494 s each on 16 vCPUs (AMD EPYC, Intel Xeon).", "r²SCAN optical spectrum in VASP, 4 runs (100 atoms): 425 to 493 s each on 16 vCPUs (AMD EPYC, Intel Xeon)."]}